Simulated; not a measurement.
{"formula": "S2O6I2F2", "space_group": "P2_12_12_1", "property": "electric field gradients and quadrupole couplings", "method": {"name": "r²SCAN+rVV10", "program": "dft", "known_error": "In our tests on 74 crystals, 83 quadrupole couplings of various elements lay typically 10% from the measured ones, and within 25% four times in five, though small ones can be far off."}, "notes": ["The gradients are for atoms at rest. Vzz is the tensor's principal value of largest size. A coupling is the size of eQVzz/h, for the isotope's tabulated quadrupole moment Q (Stone, IAEA, INDC(NDS)-0833, 2021). A site's number counts its element's sites in the structure's order.", "Spin–orbit coupling is left out, which can move the gradients at and beside I. In our tests it moved some heavy elements' by next to nothing, and Bi's in Bi₂Se₃ by over half.", "The remaining notes are on the crystal's structure and ground state.", "The gap in r²SCAN+rVV10 is typically 20 to 30% too narrow, by our tests.", "With spin–orbit coupling a gap in r²SCAN+rVV10 is usually too narrow, so it needn't be nearer the real one than the gap without."], "caution": "Some of these results are doubtful; see the notes after them.", "values": {"sites": {"S1": {"Vzz_1e21_V_per_m2": -9.03, "asymmetry": 0.85, "isotope": "33S", "quadrupole_coupling_size_MHz": 15.2, "highest_NQR_line_MHz": 8.45}, "S2": {"Vzz_1e21_V_per_m2": 8.46, "asymmetry": 0.43, "isotope": "33S", "quadrupole_coupling_size_MHz": 14.2, "highest_NQR_line_MHz": 7.31}, "I1": {"Vzz_1e21_V_per_m2": 169, "asymmetry": 0.11, "Vzz_axis": "along its bonds to I and O", "isotope": "127I", "quadrupole_coupling_size_MHz": 2811, "highest_NQR_line_MHz": 841}, "I2": {"Vzz_1e21_V_per_m2": -163, "asymmetry": 0.83, "Vzz_axis": "at 88° to its shortest bond (to O)", "isotope": "127I", "quadrupole_coupling_size_MHz": 2713, "highest_NQR_line_MHz": 738}, "O1": {"Vzz_1e21_V_per_m2": 15.3, "asymmetry": 0.7, "isotope": "17O", "quadrupole_coupling_size_MHz": 9.46, "highest_NQR_line_MHz": 2.63}, "O2": {"Vzz_1e21_V_per_m2": 12.1, "asymmetry": 0.14, "isotope": "17O", "quadrupole_coupling_size_MHz": 7.46, "highest_NQR_line_MHz": 2.23}, "O3": {"Vzz_1e21_V_per_m2": 11.8, "asymmetry": 0.1, "isotope": "17O", "quadrupole_coupling_size_MHz": 7.31, "highest_NQR_line_MHz": 2.19}, "O4": {"Vzz_1e21_V_per_m2": 12.8, "asymmetry": 0.34, "isotope": "17O", "quadrupole_coupling_size_MHz": 7.91, "highest_NQR_line_MHz": 2.32}, "O5": {"Vzz_1e21_V_per_m2": 14.0, "asymmetry": 0.47, "isotope": "17O", "quadrupole_coupling_size_MHz": 8.67, "highest_NQR_line_MHz": 2.5}, "O6": {"Vzz_1e21_V_per_m2": 11.8, "asymmetry": 0.18, "isotope": "17O", "quadrupole_coupling_size_MHz": 7.29, "highest_NQR_line_MHz": 2.17}, "F1": {"Vzz_1e21_V_per_m2": 24.2, "asymmetry": 0.05}, "F2": {"Vzz_1e21_V_per_m2": 24.2, "asymmetry": 0.07}}}, "structure": {"cell": {"a": 5.308, "b": 11.76, "c": 13.518}, "sites": [["S", "4a", 0.0588, 0.1752, 0.1587], ["S", "4a", 0.1719, 0.6014, 0.9922], ["I", "4a", 0.0646, 0.0413, 0.8375], ["I", "4a", 0.2101, 0.1826, 0.6923], ["O", "4a", 0.0422, 0.2766, 0.2309], ["O", "4a", 0.0077, 0.6635, 0.0565], ["O", "4a", 0.0918, 0.5814, 0.3114], ["O", "4a", 0.0658, 0.408, 0.5205], ["O", "4a", 0.1547, 0.6332, 0.8863], ["O", "4a", 0.1837, 0.8378, 0.6328], ["F", "4a", 0.071, 0.4768, 0.9938], ["F", "4a", 0.0759, 0.7272, 0.434]], "relaxed_in": "r²SCAN+rVV10", "starting_structure": "a calculated one from the Materials Project"}, "ground_state": {"method": "r²SCAN+rVV10", "program": "dft", "energy_above_hull_meV_per_atom": 0, "magnetic_order": "none"}, "notes_on_the_results": {"notes": ["By Löwdin's projections, I1's p orbital along the axis of Vzz holds 0.90 electrons, and the two across it 1.95 each on average; I2's p orbital along the axis of Vzz holds 1.98 electrons, and the two across it 1.02 each on average. These counts move charge from anions to cations, so they compare only between sites with like neighbours, and to about 0.03 electron. In our tests such counts followed large changes of a gradient, but not always those of about 10%.", "Where the asymmetry is near 1, Vzz's sign and axis say little.", "The remaining notes are on the crystal's structure and ground state.", "The ground state's band edges weren't searched for again with spin–orbit coupling, so its gap with that may be too wide."]}, "run_times": {"this_property": ["r²SCAN+rVV10 single point with electric field gradients (48 atoms, 60 k-points): 34 s on 16 vCPUs (AMD EPYC).", "r²SCAN+rVV10 single point (48 atoms, 60 k-points): 67 s on 16 vCPUs (AMD EPYC).", "Together these used 27 vCPU-minutes."]}}